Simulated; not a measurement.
{"formula": "KRuF6", "space_group": "R-3m", "property": "magnetic ordering temperature, exchange couplings and magnons", "method": {"name": "r²SCAN fit to collinear orders' energies, with a classical Monte Carlo", "program": "The DFT code and UppASD 6.0.2", "known_error": "On insulators in our tests, it came within a quarter of the measured ordering temperature for 8 of 17, and was mostly too high."}, "notes": ["The couplings are from the energies of collinear orders, with the relaxed crystal held. 16 runs were made, in cells of up to 32 atoms. The k-meshes have 20 to 50 points.", "The magnons are from linear spin-wave theory without anisotropy.", "The Curie–Weiss temperature is much rougher than an ordering temperature, and can have the wrong sign where couplings compete.", "A coupling's neighbours are the number of such pairs that an atom of its first site has, on average.", "With the same couplings, quantum spins S would have mean-field and Curie–Weiss temperatures (S + 1)/S times as large as these classical ones.", "The remaining notes are on the crystal's structure and ground state.", "r²SCAN can choose the wrong magnetic order, or give one to a crystal that really has none."], "caution": "The crystal's structure or ground state is in some doubt; see the notes after the results.", "structure": {"cell": {"a": 7.52, "c": 7.303}, "sites": [["K", "3a", 0, 0, 0], ["Ru", "3b", 0, 0, 0.5], ["F", "18h", 0.1155, 0.8845, 0.6515]], "relaxed_in": "r²SCAN", "starting_structure": "a calculated one from the Materials Project"}, "values": {"neel_temperature_K": 7.7, "mean_field_temperature_K": 11, "curie_weiss_temperature_K": -11, "model_keeps_the_order": true, "magnon_bandwidth_meV": 1.9, "fastest_magnon_speed_km_per_s": 0.85, "mean_spins_with_what_they_induce_μB": {"Ru": 3.0}, "chief_couplings": [{"pair": "Ru–Ru", "distance_Å": 4.98, "neighbours": 6, "spins": "opposed", "J_meV": -0.45}, {"pair": "Ru–Ru", "distance_Å": 6.52, "neighbours": 6, "spins": "parallel", "J_meV": 0.01}, {"pair": "Ru–Ru", "distance_Å": 7.3, "neighbours": 2, "spins": "opposed", "J_meV": -0.01}, {"pair": "Ru–Ru", "distance_Å": 7.52, "neighbours": 6, "spins": "parallel", "J_meV": 0.0}]}, "ground_state": {"method": "r²SCAN", "program": "dft", "energy_above_hull_meV_per_atom": 0, "magnetic_order": "antiferromagnetic"}, "notes_on_the_results": {"notes": ["They are fitted to E = −Σ J e·e over pairs of unit vectors, so a positive J favours parallel spins. There are 5 couplings, out to 9.0 Å, which take in those of longer bonds. Of the couplings, 1 is too small to tell from none, and taken as none. The fit misses the energies by 0.00 meV per spin, where those energies span 2.7 meV per spin.", "All of one atom's couplings add up to: Ru +2.76 meV. In such a sum each counts as positive where it favours this order. In the model, parallel spins lie 2.7 meV per spin above this order, with the structure held.", "In the model this order is stable against every small turn, so no spiral, canting or other order lies lower.", "The remaining notes are on the crystal's structure and ground state.", "Without a U, the gap in r²SCAN of a compound with moments on an open d shell can be several times too narrow.", "The ground state leaves out spin–orbit coupling, which is strong on Ru, and can change or remove the moments, and with them the order and any gap."]}, "run_times": {"this_property": ["r²SCAN single point, 8 runs (spin-polarised): from 9 s (16 atoms, 50 k-points) to 16 s (16 atoms, 40 k-points) on 4 vCPUs (AMD EPYC), summing to 98 s.", "r²SCAN single point, 8 runs (32 atoms, spin-polarised): from 9 s (24 k-points) to 12 s (30 k-points) on 16 vCPUs (AMD EPYC), summing to 81 s.", "UppASD, classical Heisenberg Monte Carlo temperature scan with the model's ground state and spin waves (2 spins and 20 couplings per cell, supercells of some thousands of spins): 24 s on 16 vCPUs (AMD EPYC).", "Together these used 35 vCPU-minutes."]}}